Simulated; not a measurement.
{"material": "amorphous SiO₂/largely crystalline HfO₂ with an oxide layer of 75% W and 25% Na", "family": "dipole layers between amorphous silica and largely crystalline hafnia", "design": {"dopant": "W", "codopant": "Na", "share": 25}, "added_cations_1e14_per_cm2": {"Na": 1.81, "W": 5.44}, "method": "Learned potentials made this structure. NEP89 quenched the two films, and PET-MAD relaxed them, and then, with every mass set to 25 u, melted the middle of the stack at 5000 K, held it at 3200 K for 4.5 ps, cooled it to 1400 K in 9 ps and then to 100 K, and relaxed it. r²SCAN at 500 eV (PAW, Γ point, dipole correction) then relaxed it for up to 12 steps, towards 0.12 eV/Å. Atoms tagged 0 stayed where the potentials put them, and those tagged 2 moved as one body. The undoped stacks' and crystalline oxides' values were calculated beforehand in the DFT code, with the same PAW files. A threshold shift is the vacuum step of a blank, which is the same stack with a layer of HfO₂, less this stack's.", "check_against_measurements": "This method missed its check: for six elements, differences between mean shifts were 0.32 V off, where 0.25 was allowed and predicting no change gives 0.44. That supports a large change's direction, and not its size. The other quantities are unchecked. No measured shift was compared for Na. No measured shift was compared for W.", "limits": "There is no silicon channel, gate metal or fixed charge, and the layer was put at the interface by hand. The potentials have no explicit long-range electrostatics. PET-MAD's energies favour large dipoles more than r²SCAN's do, so it probably exaggerates differences between layers. The slab's free faces can set its gap. The melt's height is fixed by an assumed volume for each oxide, which the added thickness mostly repeats.", "note": "This is one small glass. Its step scatters from glass to glass by 0.6 to 1.2 V, depending on the layer, so only the mean of many is a prediction. A state's shares are as the DFT code divides it among the atoms, and another division would give other shares.", "zero_of_the_shifts": "The blank only adds HfO₂ to HfO₂, which should shift nothing, yet its vacuum step lies 0.26 ± 0.05 V from that of the stack with no layer, for an unknown cause. So the zero of these shifts is unsure by about that much, and those from the blank were mostly more negative than the measured ones.", "threshold_shift_of_all_cells_V": {"mean": -0.614, "standard_error": 0.08, "cells": 126, "mean_from_the_stack_with_no_layer": -0.355}, "r2SCAN": {"vacuum_step_hafnia_less_silica_eV": -0.808, "slab_gap_eV": 3.158, "highest_filled_state_shares": {"Si": 0.0, "O": 0.95, "Hf": 0.05, "Na": 0.0, "W": 0.0}, "lowest_empty_state_shares": {"Si": 0.0, "O": 0.4, "Hf": 0.05, "Na": 0.0, "W": 0.55}, "threshold_shift_V": -0.808, "largest_force_left_eV_per_angstrom": 0.11, "dopants": {"Na": {"effective_coordination_number": 4.17, "oxygen_bond_angstrom": 2.444, "share_of_its_oxygens_on_Si": 0.44, "share_of_its_oxygens_on_Hf": 0.44}, "W": {"effective_coordination_number": 4.46, "oxygen_bond_angstrom": 1.829, "share_of_its_oxygens_on_Si": 0.07, "share_of_its_oxygens_on_Hf": 0.81}}, "Si_O_Si_bridges": 45, "oxygens_on_one_Si": 6, "O_O_bonds": 0}, "structure_from_the_learned_potentials": {"cell_angstrom": [10.5, 10.5, 30.0], "elements": "Si O Si O O O O O O Si O O O O Si Si O Si O Si O O O O Si O Si Si O O Si O O Si Si Si O O O Si O Si O O O Si Si Si Si O O O O O O O O O O O Si Si O O Si O O Si O O O O Hf O O O O O O O O O O O Hf Hf Hf O Hf O O O O O Hf Hf O O Hf O Hf O O O Hf O O O O Hf Hf O O Hf O O O O Hf Hf O O Hf Hf O O Hf O O Hf O O O Hf Hf O O O Hf O Hf O Hf O O O O O O Na W O Na O O O O O O O O O W O O O O W W W W", "tags": "111010101100101011100001100001100000100110101101111001101110001000011100111121222112111212221112212122221211222122212111211211122111122112212222111111111111111111111111111", "positions_angstrom": [[6.337, 9.882, 10.777], [10.406, 0.763, 10.239], [2.453, 8.76, 11.68], [9.895, 1.526, 6.152], [6.143, 2.928, 12.409], [2.95, 8.216, 5.43], [3.61, 8.494, 12.757], [3.954, 6.67, 8.855], [8.383, 2.89, 13.678], [9.536, 1.826, 14.023], [7.539, 0.433, 5.384], [5.524, 9.154, 5.355], [1.367, 7.507, 11.776], [8.316, 4.594, 7.796], [7.436, 8.165, 12.863], [4.426, 3.384, 8.678], [0.123, 1.702, 12.809], [7.24, 4.295, 8.97], [1.782, 2.089, 10.679], [0.412, 2.685, 6.695], [1.203, 8.597, 7.341], [1.874, 0.763, 8.32], [1.94, 2.366, 6.279], [7.465, 5.552, 9.945], [8.303, 5.943, 11.254], [10.326, 4.081, 6.13], [7.068, 9.426, 5.825], [8.041, 10.284, 8.425], [0.317, 2.795, 8.324], [5.471, 8.757, 10.004], [0.869, 1.012, 11.576], [9.375, 7.399, 7.376], [2.1, 6.208, 6.924], [9.219, 7.242, 5.758], [4.06, 9.236, 6.085], [2.875, 1.327, 7.13], [10.222, 2.186, 15.397], [3.12, 4.274, 8.35], [8.546, 5.795, 5.433], [7.142, 3.861, 13.355], [6.69, 9.56, 12.333], [1.636, 7.568, 6.152], [7.981, 7.497, 11.505], [5.764, 4.244, 8.325], [7.246, 2.971, 9.975], [5.97, 2.464, 10.868], [8.265, 1.59, 6.261], [4.168, 8.28, 9.137], [0.574, 6.815, 10.522], [4.601, 3.062, 10.25], [7.705, 10.094, 9.96], [0.289, 7.352, 5.225], [3.415, 0.221, 6.086], [9.92, 5.83, 11.095], [2.948, 8.781, 10.108], [9.588, 9.929, 8.089], [7.803, 5.065, 12.501], [5.673, 0.86, 10.907], [8.676, 8.373, 13.864], [7.849, 1.303, 7.839], [10.303, 8.498, 8.139], [2.657, 5.803, 8.399], [1.518, 5.958, 9.536], [7.112, 9.356, 7.457], [8.732, 4.411, 6.252], [4.313, 8.902, 7.636], [8.168, 8.371, 5.224], [0.941, 1.658, 9.312], [1.672, 10.168, 12.004], [10.439, 8.032, 9.668], [4.19, 2.051, 7.775], [7.878, 3.098, 5.759], [6.091, 1.482, 20.645], [2.438, 4.659, 19.427], [6.624, 9.262, 15.388], [3.266, 4.704, 16.528], [0.751, 4.247, 24.775], [10.458, 10.002, 18.297], [4.253, 4.248, 24.775], [0.752, 9.496, 24.776], [9.504, 1.838, 22.766], [4.319, 0.397, 21.095], [9.57, 1.693, 19.324], [7.753, 9.495, 24.775], [9.582, 10.164, 20.135], [0.474, 8.034, 17.828], [6.021, 4.752, 20.674], [4.254, 9.496, 24.775], [5.432, 5.356, 16.116], [6.003, 9.813, 22.956], [6.001, 1.84, 22.766], [9.504, 9.813, 22.955], [0.777, 0.078, 21.148], [7.86, 0.549, 21.095], [10.254, 1.654, 17.323], [2.502, 8.346, 24.346], [4.249, 7.056, 24.713], [4.092, 1.008, 17.106], [9.504, 3.096, 24.348], [2.853, 9.573, 18.297], [4.253, 5.681, 23.245], [7.755, 4.246, 24.776], [7.755, 7.054, 24.716], [4.254, 1.806, 24.722], [9.447, 6.737, 20.574], [2.502, 4.565, 22.957], [3.661, 8.242, 20.147], [4.225, 5.683, 21.117], [9.504, 4.56, 22.953], [6.003, 3.096, 24.349], [9.504, 8.345, 24.347], [8.643, 0.411, 16.687], [0.753, 7.054, 24.72], [4.254, 0.434, 23.25], [2.497, 7.092, 22.762], [9.403, 6.716, 18.386], [0.754, 1.805, 24.721], [4.296, 8.772, 16.565], [2.579, 10.168, 20.275], [4.74, 8.312, 14.431], [2.505, 1.843, 22.768], [0.804, 8.092, 19.915], [9.385, 2.98, 20.804], [2.503, 3.098, 24.35], [2.259, 6.826, 18.311], [7.303, 3.162, 20.917], [2.615, 3.011, 20.708], [6.004, 4.563, 22.958], [6.004, 7.089, 22.764], [2.42, 6.58, 20.413], [5.028, 6.579, 17.921], [4.763, 3.1, 20.519], [7.678, 5.865, 21.198], [7.754, 0.431, 23.248], [0.752, 5.683, 23.246], [6.244, 4.37, 14.572], [2.433, 1.5, 19.553], [7.753, 1.804, 24.718], [0.754, 0.433, 23.249], [1.551, 0.886, 16.604], [7.755, 5.68, 23.246], [9.506, 7.088, 22.764], [6.003, 8.346, 24.346], [2.504, 9.817, 22.958], [6.235, 7.37, 13.54], [1.01, 3.378, 17.62], [6.858, 4.916, 18.856], [9.443, 8.418, 16.294], [8.639, 8.491, 20.295], [0.155, 7.26, 14.516], [1.87, 4.946, 17.541], [4.293, 6.597, 15.123], [5.594, 0.922, 13.568], [1.601, 8.72, 16.12], [9.363, 4.668, 19.675], [7.444, 5.838, 16.561], [3.59, 10.276, 14.744], [0.67, 5.949, 16.62], [0.767, 3.205, 21.225], [6.517, 1.374, 18.638], [5.861, 9.097, 18.793], [8.861, 3.532, 17.311], [4.464, 8.22, 18.375], [6.396, 1.51, 15.584], [5.377, 3.575, 17.184], [0.726, 5.896, 21.204], [8.834, 0.343, 14.105], [5.651, 1.83, 17.113], [2.756, 10.11, 16.338], [8.4, 5.112, 17.948], [8.372, 9.612, 15.46]]}, "structure_after_r2SCAN": {"cell_angstrom": [10.5, 10.5, 30.0], "elements": "Si O Si O O O O O O Si O O O O Si Si O Si O Si O O O O Si O Si Si O O Si O O Si Si Si O O O Si O Si O O O Si Si Si Si O O O O O O O O O O O Si Si O O Si O O Si O O O O Hf O O O O O O O O O O O Hf Hf Hf O Hf O O O O O Hf Hf O O Hf O Hf O O O Hf O O O O Hf Hf O O Hf O O O O Hf Hf O O Hf Hf O O Hf O O Hf O O O Hf Hf O O O Hf O Hf O Hf O O O O O O Na W O Na O O O O O O O O O W O O O O W W W W", "tags": "111010101100101011100001100001100000100110101101111001101110001000011100111121222112111212221112212122221211222122212111211211122111122112212222111111111111111111111111111", "positions_angstrom": [[6.334, 9.863, 10.764], [10.398, 0.764, 10.234], [2.454, 8.746, 11.651], [9.895, 1.526, 6.152], [6.144, 2.878, 12.379], [2.95, 8.216, 5.43], [3.633, 8.482, 12.7], [3.954, 6.67, 8.855], [8.381, 2.823, 13.637], [9.534, 1.771, 14.026], [7.539, 0.433, 5.384], [5.524, 9.154, 5.355], [1.379, 7.492, 11.748], [8.316, 4.594, 7.796], [7.419, 8.143, 12.841], [4.426, 3.384, 8.678], [0.138, 1.667, 12.823], [7.241, 4.281, 8.966], [1.781, 2.077, 10.682], [0.412, 2.685, 6.695], [1.203, 8.597, 7.341], [1.874, 0.763, 8.32], [1.94, 2.366, 6.279], [7.462, 5.525, 9.95], [8.3, 5.915, 11.257], [10.326, 4.081, 6.13], [7.068, 9.426, 5.825], [8.041, 10.284, 8.425], [0.317, 2.795, 8.324], [5.476, 8.73, 9.998], [0.865, 0.996, 11.57], [9.375, 7.399, 7.376], [2.1, 6.208, 6.924], [9.219, 7.242, 5.758], [4.06, 9.236, 6.085], [2.875, 1.327, 7.13], [10.184, 2.164, 15.407], [3.12, 4.274, 8.35], [8.546, 5.795, 5.433], [7.145, 3.798, 13.328], [6.686, 9.548, 12.319], [1.636, 7.568, 6.152], [7.976, 7.471, 11.49], [5.764, 4.244, 8.325], [7.242, 2.943, 9.949], [5.967, 2.432, 10.84], [8.265, 1.59, 6.261], [4.169, 8.276, 9.132], [0.568, 6.803, 10.511], [4.598, 3.053, 10.246], [7.707, 10.083, 9.958], [0.289, 7.352, 5.225], [3.415, 0.221, 6.086], [9.917, 5.814, 11.086], [2.943, 8.791, 10.078], [9.588, 9.929, 8.089], [7.812, 5.021, 12.498], [5.65, 0.834, 10.856], [8.646, 8.328, 13.857], [7.849, 1.303, 7.839], [10.303, 8.498, 8.139], [2.657, 5.803, 8.399], [1.509, 5.945, 9.524], [7.112, 9.356, 7.457], [8.732, 4.411, 6.252], [4.313, 8.902, 7.636], [8.168, 8.371, 5.224], [0.94, 1.656, 9.313], [1.67, 10.149, 11.977], [10.435, 8.026, 9.665], [4.19, 2.051, 7.775], [7.878, 3.098, 5.759], [6.061, 1.357, 20.618], [2.421, 4.543, 19.379], [6.58, 9.202, 15.362], [3.206, 4.61, 16.45], [0.741, 4.106, 24.753], [10.411, 9.891, 18.309], [4.242, 4.107, 24.753], [0.742, 9.356, 24.753], [9.494, 1.697, 22.744], [4.302, 0.261, 21.066], [9.545, 1.61, 19.327], [7.742, 9.355, 24.752], [9.535, 10.075, 20.144], [0.431, 7.949, 17.83], [6.009, 4.624, 20.661], [4.243, 9.355, 24.753], [5.39, 5.256, 16.081], [5.993, 9.673, 22.933], [5.99, 1.7, 22.744], [9.493, 9.672, 22.932], [0.754, -0.045, 21.132], [7.815, 0.41, 21.074], [10.207, 1.578, 17.32], [2.491, 8.205, 24.324], [4.239, 6.915, 24.691], [4.051, 0.9, 17.046], [9.493, 2.956, 24.326], [2.826, 9.471, 18.27], [4.243, 5.54, 23.223], [7.744, 4.106, 24.754], [7.745, 6.914, 24.694], [4.244, 1.666, 24.7], [9.434, 6.612, 20.566], [2.492, 4.424, 22.935], [3.656, 8.123, 20.098], [4.201, 5.546, 21.089], [9.493, 4.42, 22.931], [5.993, 2.955, 24.326], [9.493, 8.204, 24.324], [8.595, 0.353, 16.69], [0.742, 6.914, 24.697], [4.244, 0.293, 23.228], [2.486, 6.951, 22.739], [9.355, 6.635, 18.374], [0.743, 1.665, 24.699], [4.232, 8.658, 16.518], [2.544, 10.044, 20.253], [4.728, 8.238, 14.407], [2.494, 1.703, 22.745], [0.833, 7.984, 19.9], [9.375, 2.91, 20.788], [2.492, 2.957, 24.328], [2.22, 6.704, 18.268], [7.288, 3.036, 20.903], [2.6, 2.908, 20.684], [5.994, 4.423, 22.935], [5.993, 6.948, 22.741], [2.413, 6.454, 20.378], [4.996, 6.481, 17.873], [4.746, 2.978, 20.506], [7.681, 5.722, 21.18], [7.744, 0.29, 23.226], [0.742, 5.542, 23.223], [6.23, 4.287, 14.541], [2.405, 1.382, 19.554], [7.742, 1.664, 24.695], [0.744, 0.292, 23.226], [1.479, 0.772, 16.578], [7.745, 5.539, 23.224], [9.496, 6.948, 22.741], [5.992, 8.205, 24.323], [2.494, 9.676, 22.936], [6.213, 7.327, 13.481], [0.974, 3.278, 17.602], [6.827, 4.806, 18.836], [9.39, 8.355, 16.294], [8.653, 8.373, 20.28], [0.059, 7.123, 14.591], [1.83, 4.85, 17.498], [4.298, 6.506, 15.057], [5.372, 0.942, 13.563], [1.544, 8.613, 16.104], [9.352, 4.573, 19.629], [7.397, 5.749, 16.535], [3.509, 10.188, 14.719], [0.603, 5.84, 16.597], [0.758, 3.105, 21.228], [6.468, 1.294, 18.604], [5.836, 9.016, 18.702], [8.787, 3.43, 17.306], [4.434, 8.121, 18.33], [6.367, 1.447, 15.538], [5.312, 3.475, 17.143], [0.723, 5.778, 21.175], [8.875, 0.275, 14.118], [5.609, 1.733, 17.069], [2.694, 10.008, 16.316], [8.359, 5.027, 17.916], [8.338, 9.555, 15.456]]}, "run_times": ["melt and quench of 2 cells with the learned potential PET-MAD, 64 runs (171 atoms): 2,325 to 6,696 s each on 4 vCPUs (AMD EPYC, Intel Xeon).", "r²SCAN relaxation, 127 runs (171 atoms): 141 to 1,203 s each on 16 vCPUs (AMD EPYC, Intel Xeon).", "HSE06 single point, 4 runs (171 atoms): 728 to 1,085 s each on 16 vCPUs (AMD EPYC, Intel Xeon)."]}